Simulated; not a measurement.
{"material": "amorphous SiO₂/largely crystalline HfO₂ with an oxide layer of 50% Bi and 50% Sc, at 3.6×10¹⁴ cations/cm²", "family": "thinner and thicker dipole layers between amorphous silica and largely crystalline hafnia", "design": {"dopant": "Sc", "codopant": "Bi", "share": 50, "cations": 4}, "added_cations_1e14_per_cm2": {"Bi": 1.81, "Sc": 1.81}, "method": "Learned potentials made this structure. NEP89 quenched the two films, and PET-MAD relaxed them, and then, with every mass set to 25 u, melted the middle of the stack at 5000 K, held it at 3200 K for 4.5 ps, cooled it to 1400 K in 9 ps and then to 100 K, and relaxed it. r²SCAN at 500 eV (PAW, Γ point, dipole correction) then relaxed it for up to 12 steps, towards 0.12 eV/Å. Atoms tagged 0 stayed where the potentials put them, and those tagged 2 moved as one body. The undoped stacks' and crystalline oxides' values were calculated beforehand in the DFT code, with the same PAW files. A threshold shift is the vacuum step of a blank, which is the same stack with a layer of HfO₂, less this stack's. The blank's layer has as many cations as this one. What HSE06 adds to the blank is taken from a blank with eight. No cell was tested for whether bonds still join the silica to the hafnia.", "check_against_measurements": "At this dose the method failed its check. With La, Al and Y, mean shifts from the blank were 0.165 V off, where predicting no shift gives 0.166, though the three came out in the measured order. From the stack with no layer, which wasn't the check's zero, they were 0.05 V off. The measured values were interpolated or scaled from other doses, and the other elements and quantities are unchecked at this one. No measured shift was compared for Bi. Measured with Sc alone, in other stacks: −0.05 V for a whole film of its oxide, with fixed charge taken out (Adachi et al., ECS Transactions 11(4), 157, 2007).", "limits": "There is no silicon channel, gate metal or fixed charge, and the layer was put at the interface by hand. The potentials have no explicit long-range electrostatics. PET-MAD's energies favour large dipoles more than r²SCAN's do, so it probably exaggerates differences between layers. The slab's free faces can set its gap. The melt's height is fixed by an assumed volume for each oxide, which the added thickness mostly repeats.", "note": "This is one small glass. Its step scatters from glass to glass by 0.6 to 1.2 V, depending on the layer, so only the mean of many is a prediction. A state's shares are as the DFT code divides it among the atoms, and another division would give other shares.", "zero_of_the_shifts": "The blank only adds HfO₂ to HfO₂, which should shift nothing, yet its vacuum step lies 0.21 ± 0.05 V from that of the stack with no layer, for an unknown cause. So the zero of these shifts is unsure by about that much, and those from the blank were mostly more negative than the measured ones.", "threshold_shift_of_all_cells_V": {"mean": -0.332, "standard_error": 0.062, "cells": 126, "mean_from_the_stack_with_no_layer": -0.119}, "r2SCAN": {"vacuum_step_hafnia_less_silica_eV": -1.307, "slab_gap_eV": 4.165, "highest_filled_state_shares": {"O": 0.77, "Si": 0.02, "Hf": 0.01, "Sc": 0.02, "Bi": 0.17}, "lowest_empty_state_shares": {"O": 0.4, "Si": 0.02, "Hf": 0.06, "Sc": 0.08, "Bi": 0.44}, "threshold_shift_V": 0.387, "largest_force_left_eV_per_angstrom": 0.069, "dopants": {"Bi": {"effective_coordination_number": 3.19, "oxygen_bond_angstrom": 2.125, "share_of_its_oxygens_on_Si": 0.83, "share_of_its_oxygens_on_Hf": 0.17}, "Sc": {"effective_coordination_number": 4.18, "oxygen_bond_angstrom": 2.056, "share_of_its_oxygens_on_Si": 0.25, "share_of_its_oxygens_on_Hf": 0.88}}, "Si_O_Si_bridges": 43, "oxygens_on_one_Si": 10, "O_O_bonds": 0}, "structure_from_the_learned_potentials": {"cell_angstrom": [10.5, 10.5, 28.0], "elements": "O Si O Si O O O O O O Si O Si O O O O Si O Si O O O Si O O Si O O O O Si Si Si O O Si O Si O O O O O O O Si Si Si O Si O Si Si O Si O O O O Si O Si Si O O O O O O Si O O Hf O O Hf Hf Hf Hf O Hf O O Hf O Hf Hf Hf Hf O Hf O O O Hf O O Hf Hf O O O O O O O O O O O Hf Hf O O O O O Hf O Hf Hf O Hf Hf O O O Hf O O O O O O O Hf O O O O O O O O O O O Sc Sc O O Bi Bi", "tags": "0111001110100100101001000110011000001110001100011101000001111011111110112112122221121222211112211221122221221212112122212112111222211211111212111111111111", "positions_angstrom": [[3.092, 1.121, 7.643], [9.163, 6.557, 15.508], [5.365, 5.68, 9.812], [6.107, 9.53, 10.948], [2.183, 6.984, 5.852], [3.866, 6.94, 7.892], [1.853, 2.065, 9.817], [10.2, 1.114, 12.516], [2.516, 0.392, 11.77], [9.058, 6.115, 8.561], [2.9, 9.656, 10.748], [5.565, 9.463, 7.485], [1.804, 0.98, 8.608], [10.066, 3.944, 12.752], [3.583, 2.873, 5.829], [0.832, 9.074, 6.49], [9.374, 2.463, 10.525], [8.568, 6.41, 7.051], [2.08, 10.024, 9.384], [7.041, 9.083, 8.046], [3.903, 4.361, 8.126], [9.51, 4.962, 15.564], [1.005, 6.893, 8.163], [4.42, 4.039, 6.612], [9.868, 6.897, 6.161], [6.179, 8.795, 12.37], [7.096, 1.132, 12.696], [9.535, 0.22, 5.482], [8.294, 2.97, 8.111], [1.77, 2.975, 12.341], [4.518, 9.68, 10.539], [8.001, 0.454, 6.015], [0.483, 0.132, 6.217], [3.167, 1.306, 6.038], [6.786, 10.088, 5.277], [8.024, 4.979, 6.428], [1.845, 6.678, 11.155], [7.192, 6.352, 11.632], [4.91, 3.035, 12.625], [7.524, 7.674, 7.292], [7.779, 2.079, 5.836], [0.487, 0.898, 7.664], [6.908, 8.934, 9.649], [6.784, 4.819, 15.101], [7.997, 10.326, 7.544], [5.934, 3.531, 6.818], [3.774, 6.914, 6.248], [8.979, 3.601, 9.444], [2.496, 1.973, 11.319], [0.33, 6.685, 10.569], [7.532, 3.424, 6.76], [5.899, 4.106, 11.93], [3.947, 5.738, 8.999], [5.308, 9.598, 5.888], [4.627, 8.132, 5.536], [0.841, 7.464, 6.64], [4.285, 0.281, 5.47], [7.736, 4.398, 10.082], [6.929, 0.457, 11.245], [2.222, 10.046, 16.989], [9.532, 2.524, 12.125], [4.343, 5.45, 5.784], [0.04, 5.995, 9.141], [6.531, 5.144, 10.833], [10.459, 4.355, 9.264], [1.73, 5.716, 12.454], [2.78, 5.876, 10.094], [2.413, 8.199, 11.366], [8.028, 2.487, 12.832], [1.712, 0.873, 5.405], [1.159, 4.3, 13.056], [5.62, 1.612, 13.157], [3.695, 3.119, 20.716], [6.344, 7.926, 17.206], [10.117, 1.248, 18.663], [8.896, 8.366, 22.671], [1.085, 8.362, 17.368], [10.192, 3.114, 22.299], [2.281, 8.367, 21.198], [4.944, 3.115, 22.3], [6.416, 10.115, 20.909], [6.395, 1.683, 17.71], [5.446, 3.502, 17.796], [8.945, 6.614, 20.713], [8.853, 10.056, 18.498], [8.895, 1.368, 22.671], [10.192, 6.614, 22.299], [10.194, 10.114, 22.3], [7.529, 1.365, 21.195], [1.246, 4.901, 16.498], [2.445, 8.391, 19.024], [3.634, 3.099, 18.583], [4.879, 8.544, 18.432], [8.944, 10.114, 20.714], [3.646, 8.368, 22.674], [5.13, 3.988, 15.788], [0.652, 3.146, 17.334], [3.646, 4.872, 22.675], [2.28, 4.868, 21.199], [3.687, 6.718, 18.538], [2.302, 6.65, 17.082], [0.836, 4.865, 22.721], [3.646, 1.368, 22.673], [8.896, 4.867, 22.672], [1.167, 6.617, 20.91], [10.414, 5.261, 18.222], [8.946, 3.115, 20.712], [6.089, 8.364, 22.719], [7.348, 10.261, 17.012], [6.418, 3.114, 20.91], [7.703, 0.205, 13.919], [4.944, 10.114, 22.3], [0.827, 1.124, 17.106], [8.159, 6.917, 16.805], [6.088, 1.365, 22.722], [6.296, 2.273, 15.638], [1.167, 3.115, 20.912], [1.167, 10.117, 20.911], [7.53, 4.865, 21.195], [7.7, 1.23, 19.151], [2.279, 1.366, 21.199], [8.995, 6.561, 18.686], [7.63, 8.307, 18.976], [7.529, 8.366, 21.196], [3.771, 10.28, 18.447], [10.199, 8.258, 18.78], [5.211, 6.257, 17.277], [3.695, 10.116, 20.715], [4.943, 6.614, 22.299], [6.416, 6.615, 20.908], [3.696, 6.618, 20.715], [7.991, 4.844, 19.119], [5.882, 8.574, 15.416], [0.838, 8.365, 22.723], [4.822, 0.449, 16.8], [3.154, 3.896, 16.694], [9.449, 3.338, 18.6], [2.826, 4.898, 19.124], [8.232, 2.877, 17.15], [0.838, 1.364, 22.723], [1.447, 4.419, 14.612], [6.088, 4.864, 22.721], [10.326, 1.514, 15.33], [10.172, 9.882, 16.885], [0.122, 7.169, 15.946], [4.006, 2.538, 11.371], [4.3, 3.668, 13.968], [4.908, 1.384, 19.076], [8.182, 3.442, 15.217], [6.101, 0.014, 15.321], [8.502, 7.229, 14.204], [2.389, 1.448, 18.783], [9.901, 10.382, 14.162], [6.48, 6.991, 13.48]]}, "structure_after_r2SCAN": {"cell_angstrom": [10.5, 10.5, 28.0], "elements": "O Si O Si O O O O O O Si O Si O O O O Si O Si O O O Si O O Si O O O O Si Si Si O O Si O Si O O O O O O O Si Si Si O Si O Si Si O Si O O O O Si O Si Si O O O O O O Si O O Hf O O Hf Hf Hf Hf O Hf O O Hf O Hf Hf Hf Hf O Hf O O O Hf O O Hf Hf O O O O O O O O O O O Hf Hf O O O O O Hf O Hf Hf O Hf Hf O O O Hf O O O O O O O Hf O O O O O O O O O O O Sc Sc O O Bi Bi", "tags": "0111001110100100101001000110011000001110001100011101000001111011111110112112122221121222211112211221122221221212112122212112111222211211111212111111111111", "positions_angstrom": [[3.092, 1.121, 7.643], [8.831, 6.569, 15.463], [5.377, 5.723, 9.769], [6.07, 9.569, 10.912], [2.183, 6.984, 5.852], [3.866, 6.94, 7.892], [1.783, 2.076, 9.802], [10.079, 1.133, 12.555], [2.549, 0.438, 11.742], [9.058, 6.115, 8.561], [2.89, 9.679, 10.73], [5.565, 9.463, 7.485], [1.804, 0.98, 8.608], [10.002, 3.994, 12.593], [3.583, 2.873, 5.829], [0.832, 9.074, 6.49], [9.305, 2.427, 10.5], [8.568, 6.41, 7.051], [2.056, 10.028, 9.376], [7.041, 9.083, 8.046], [3.903, 4.361, 8.126], [9.207, 4.978, 15.505], [1.005, 6.893, 8.163], [4.42, 4.039, 6.612], [9.868, 6.897, 6.161], [6.098, 8.861, 12.345], [6.94, 1.233, 12.646], [9.535, 0.22, 5.482], [8.294, 2.97, 8.111], [1.697, 2.941, 12.388], [4.496, 9.695, 10.469], [8.001, 0.454, 6.015], [0.483, 0.132, 6.217], [3.167, 1.306, 6.038], [6.786, 10.088, 5.277], [8.024, 4.979, 6.428], [1.841, 6.695, 11.14], [7.155, 6.426, 11.607], [4.775, 3.174, 12.548], [7.524, 7.674, 7.292], [7.779, 2.079, 5.836], [0.487, 0.898, 7.664], [6.913, 8.957, 9.65], [6.506, 4.867, 15.054], [7.997, 10.326, 7.544], [5.934, 3.531, 6.818], [3.774, 6.914, 6.248], [8.957, 3.606, 9.452], [2.438, 2.017, 11.296], [0.324, 6.716, 10.563], [7.532, 3.424, 6.76], [5.83, 4.218, 11.922], [3.947, 5.738, 8.999], [5.308, 9.598, 5.888], [4.627, 8.132, 5.536], [0.841, 7.464, 6.64], [4.285, 0.281, 5.47], [7.721, 4.415, 10.095], [6.836, 0.522, 11.209], [1.854, 10.119, 16.919], [9.444, 2.538, 12.099], [4.343, 5.45, 5.784], [0.036, 6.002, 9.148], [6.523, 5.202, 10.811], [10.443, 4.363, 9.301], [1.731, 5.708, 12.42], [2.778, 5.888, 10.086], [2.415, 8.217, 11.351], [7.925, 2.546, 12.794], [1.712, 0.873, 5.405], [1.069, 4.32, 13.001], [5.466, 1.744, 13.054], [3.304, 3.187, 20.639], [5.988, 7.981, 17.126], [9.737, 1.319, 18.603], [8.504, 8.433, 22.593], [0.727, 8.432, 17.311], [9.801, 3.182, 22.222], [1.89, 8.435, 21.121], [4.553, 3.183, 22.223], [6.024, 10.183, 20.831], [6.024, 1.734, 17.636], [5.094, 3.556, 17.732], [8.553, 6.682, 20.636], [8.481, 10.124, 18.419], [8.504, 1.435, 22.593], [9.801, 6.682, 22.221], [9.802, 10.182, 22.222], [7.138, 1.432, 21.118], [0.905, 4.972, 16.447], [2.074, 8.454, 18.952], [3.273, 3.166, 18.502], [4.508, 8.599, 18.335], [8.553, 10.181, 20.636], [3.255, 8.435, 22.597], [4.831, 4.084, 15.731], [0.306, 3.225, 17.301], [3.254, 4.939, 22.597], [1.888, 4.936, 21.122], [3.325, 6.782, 18.46], [1.962, 6.726, 17.009], [0.445, 4.933, 22.644], [3.254, 1.436, 22.596], [8.504, 4.934, 22.594], [0.776, 6.684, 20.832], [10.057, 5.339, 18.179], [8.555, 3.183, 20.635], [5.698, 8.432, 22.641], [7.012, 10.318, 16.928], [6.026, 3.182, 20.833], [7.454, 0.306, 13.906], [4.552, 10.182, 22.222], [0.466, 1.214, 17.075], [7.792, 6.931, 16.73], [5.697, 1.432, 22.644], [5.951, 2.333, 15.575], [0.775, 3.183, 20.834], [0.776, 10.185, 20.833], [7.139, 4.932, 21.118], [7.31, 1.27, 19.078], [1.888, 1.434, 21.122], [8.632, 6.627, 18.615], [7.249, 8.364, 18.891], [7.138, 8.433, 21.118], [3.403, 10.335, 18.362], [9.823, 8.332, 18.703], [4.847, 6.312, 17.188], [3.304, 10.184, 20.638], [4.552, 6.682, 22.222], [6.025, 6.682, 20.831], [3.304, 6.686, 20.637], [7.619, 4.918, 19.045], [5.594, 8.613, 15.316], [0.446, 8.433, 22.645], [4.486, 0.463, 16.717], [2.818, 3.943, 16.625], [9.086, 3.424, 18.549], [2.453, 4.965, 19.037], [7.872, 2.937, 17.117], [0.446, 1.432, 22.646], [1.197, 4.502, 14.571], [5.697, 4.932, 22.644], [9.909, 1.631, 15.322], [9.814, 9.955, 16.809], [-0.228, 7.2, 15.921], [3.9, 2.703, 11.266], [4.089, 3.787, 13.862], [4.526, 1.438, 18.99], [7.876, 3.441, 15.184], [5.784, 0.057, 15.236], [8.231, 7.277, 14.155], [2.014, 1.513, 18.716], [9.605, 10.431, 14.195], [6.263, 7.021, 13.393]]}, "run_times": ["melt and quench of 2 cells with the learned potential PET-MAD, 64 runs (154 atoms): 2,175 to 4,203 s each on 4 vCPUs (AMD EPYC, Intel Xeon).", "r²SCAN relaxation, 128 runs (154 atoms): 75 to 1,168 s each on 16 vCPUs (AMD EPYC, Intel Xeon).", "HSE06 single point, 4 runs (154 atoms): 345 to 671 s each on 16 vCPUs (AMD EPYC, Intel Xeon)."]}